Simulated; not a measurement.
{"formula": "Rb2Pa(PO4)2", "space_group": "P-3", "property": "effective masses", "method": {"name": "r²SCAN without spin–orbit coupling or phonons, as the bare bands' conductivity masses, averaged over each edge's carriers at 300 K", "program": "The DFT code and BoltzTraP2 26.3.1"}, "notes": ["A carrier's mass is the harmonic mean over directions.", "The distance to the next band is the least at one k-point, among the states within 0.1 eV of the edge.", "A density-of-states mass is that of one band with both spins which would hold as many carriers.", "The moments are held in their order, which a real crystal may have lost at 300 K. Another order, even of nearly the same energy, can halve or double a heavy mass.", "Values are capped at 50 mₑ. A heavier mass is only rough, and the interpolation's noise can make it far too light.", "In reality an actinide's 5f bands are much changed by spin–orbit coupling and by correlation, which are left out, so the figures for any edge that is made of them are only a rough guide.", "The remaining notes are on the crystal's structure and ground state.", "Few compounds of Pa have been made, so a missing competing phase is likelier than usual.", "A partly filled 5f shell has several states in r²SCAN, and a calculation can end in one that is up to 0.1 eV per atom above the lowest, with another gap and another ranking of the magnetic orders.", "r²SCAN puts the filled 5f levels of protactinium too high and the empty ones too low, so the real gap may be much wider than r²SCAN's, as it was by 1.5 to 2 eV in our tests of three dioxides.", "With spin–orbit coupling a gap in r²SCAN is usually too narrow, so it needn't be nearer the real one than the gap without.", "r²SCAN can choose the wrong magnetic order, or give one to a crystal that really has none."], "caution": "Some of these results are doubtful; see the notes after them.", "structure": {"cell": {"a": 5.409, "c": 9.566}, "sites": [["Rb", "2d", "1/3", "2/3", 0.352], ["Pa", "1a", 0, 0, 0], ["P", "2d", "1/3", "2/3", 0.8014], ["O", "2d", "1/3", "2/3", 0.6434], ["O", "6g", 0.0955, 0.3756, 0.8588]], "relaxed_in": "r²SCAN", "starting_structure": "a guess, made by putting other elements into another crystal's structure, and relaxing or resizing it with learned potentials"}, "values": {"electron_mass_mₑ": 8.3, "electron_masses_by_direction_mₑ": {"in the ab plane": 5.6, "along c": "over 50"}, "electron_density_of_states_mass_mₑ": 8.7, "effective_density_of_conduction_states_at_300_K_per_cm3": 6.4e+20, "conduction_bottom_at": "L", "distance_to_the_next_conduction_band_of_its_spin_eV": 0.0, "distance_to_the_conduction_bottom_of_the_other_spin_eV": 0.23, "hole_mass_mₑ": "over 50", "hole_masses_by_direction_mₑ": {"in the ab plane": "over 50", "along c": "over 50"}, "hole_density_of_states_mass_mₑ": 27, "effective_density_of_valence_states_at_300_K_per_cm3": 3.6e+21, "valence_top_at": "M", "distance_to_the_next_valence_band_of_its_spin_eV": "over 3", "distance_to_the_valence_top_of_the_other_spin_eV": "over 3"}, "ground_state": {"method": "r²SCAN", "program": "dft", "energy_above_hull_meV_per_atom": 0, "magnetic_order": "ferromagnetic", "kind_of_order_is_decided_in_this_method": false}, "notes_on_the_results": {"notes": ["Electrons, whose edge lies at L: 5.61 mₑ in the ab plane and 190 along c, with a harmonic mean of 8.29. Their density-of-states mass, that of one band with both spins which would hold as many carriers as all their valleys do, is 8.69 mₑ. At the edge's own wavevector, the next band of its spin lies 0.15 eV higher. Among the states within 0.1 eV of the edge, that vertical distance falls to zero. The other spin's edge lies about 0.23 eV higher.", "The valence band comes within 0.02 eV of its top at L too.", "Holes, whose edge lies at M: 1700 mₑ in the ab plane and 47000 along c, with a harmonic mean of 2500. Their band comes within 0.02 eV of that edge at L, where the gap counts as direct. Their density-of-states mass, that of one band with both spins which would hold as many carriers as all their valleys do, is 27.2 mₑ. At the edge's own wavevector, the next band of its spin lies 3.62 eV lower. Among the states within 0.1 eV of the edge, that vertical distance falls to about 3.57 eV. The other spin's edge lies about 3.58 eV lower.", "HSE06 puts the conduction bottom at Γ, so the electrons' masses may differ from these.", "HSE06 puts the valence top at Γ, so the holes' masses may differ from these.", "The gap of these bands, 1.56 eV, is well under HSE06's, 3.16, so their edges may be other states than the real ones, or have other shapes.", "The remaining notes are on the crystal's structure and ground state.", "The ground state's moments on protactinium are the spins alone, without the orbital moments that spin–orbit coupling brings. The real moments on protactinium, and their order, may be quite different, or they may vanish.", "The magnetic order is undecided, since the lowest states are too close to rank with confidence."], "on_the_method": {"known_error": "We have no test on magnets or on bands as narrow as its electrons' and holes', whose masses depend strongly on the functional, and whose real carriers often hop as small polarons."}}, "run_times": {"this_property": ["r²SCAN single point with band energies, 6 runs (13 atoms, 196 k-points, spin-polarised): from 10 s (bands at 44 k-points) to 35 s (bands at 320 k-points) on 16 vCPUs (AMD EPYC), summing to 1.8 min.", "BoltzTraP2, band interpolation and Boltzmann transport (13 atoms, 12 bands, 316 irreducible k-points): 6 s on 4 vCPUs (AMD EPYC).", "Together these used 28 vCPU-minutes."]}}